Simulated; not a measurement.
{"formula": "BaHo2CuO5", "space_group": "Pnma", "property": "relaxed structure and ground state", "method": {"name": "B3LYP", "program": "our DFT code", "in_general": "The crystal is relaxed with density functional theory in our DFT code, a plane-wave PAW code, using B3LYP, a hybrid functional that was fitted to molecules, with a fifth of exact exchange, with spin. DFT starts from a learned potential's guess (PET-MAD or PET-OMat) where that lies near the starting structure, and from the starting structure too where the guess goes far. A few collinear magnetic orders are tried wherever a moment survives, and the relaxation keeps the starting symmetry unless such an order lowers it. All this is at 0 K, for perfectly ordered crystals, without zero-point energy, spin–orbit coupling, a Hubbard U or long-range dispersion forces. Here r²SCAN relaxes each crystal first and searches its magnetic orders. B3LYP then relaxes it again on a coarser k-mesh, and its energy is corrected to the usual mesh by the change that r²SCAN shows between the two. In HSE06, where we tested it, that leaves an error of about 2 meV per atom in an insulator, and up to 20 in a metal. Where both functionals give a crystal no moments and a gap of over 0.15 eV, and r²SCAN shows that the coarser mesh displaces its structure, that is corrected in the same way.", "caveats": ["Holding 4f in the core can leave false steps in formation energy against La and Lu, which keep it in the valence. We haven't measured them in B3LYP. A frozen 4f shell overstates the lanthanides' contraction. In our r²SCAN tests against measured cells, insulators' volumes were typically 2% too large with Pr or Nd and 1 to 2% too small with Dy to Tm, against 0.5% too large with Y, La or Lu.", "Our PAW files hold the 4f electrons of Ho in the core, as those of a trivalent ion, so its 4f moments and levels are left out unless a method treats that shell by name."]}, "notes": ["Ho is calculated as trivalent, with its 4f electrons held in the core, so their moment and levels are left out. Its PAW file is pslibrary's, regenerated by Quantum ESPRESSO 7.5's atomic code with an added f projector that was set by agreement with VASP.", "Holding 4f in the core can leave false steps in formation energy against La and Lu, which keep it in the valence. We haven't measured them in B3LYP. A frozen 4f shell overstates the lanthanides' contraction. In our r²SCAN tests against measured cells, insulators' volumes were typically 2% too large with Pr or Nd and 1 to 2% too small with Dy to Tm, against 0.5% too large with Y, La or Lu."], "values": {"volume_Å3_per_atom": 13.97, "density_g_per_cm3": 8.07, "formation_energy_eV_per_atom": -2.986, "band_gap_eV": 3.65, "least_direct_gap_eV": 3.67, "magnetic_order_without_4f_moments": "antiferromagnetic", "net_spin_moment_without_4f_moments_μB_per_formula_unit": 0.0, "largest_atomic_spin_moment_without_4f_moments_μB": 0.67}, "structure": {"cell": {"a": 12.214, "b": 5.687, "c": 7.238}, "sites": [["Ba", "4c", 0.0955, 0.25, 0.0685], ["Ho", "4c", 0.2133, 0.25, 0.6132], ["Ho", "4c", 0.4268, 0.25, 0.8954], ["Cu", "4c", 0.3393, 0.25, 0.2815], ["O", "4c", 0.4011, 0.25, 0.5845], ["O", "8d", 0.0695, 0.5061, 0.6591], ["O", "8d", 0.2286, 0.0043, 0.3547]], "relaxed_in": "B3LYP", "starting_structure": "a measured one from the Crystallography Open Database", "before_relaxation": {"space_group": "Pnma", "cell": {"a": 12.182, "b": 5.663, "c": 7.134}, "sites": [["Ba", "4c", 0.0952, 0.25, 0.0696], ["Ho", "4c", 0.2116, 0.25, 0.6162], ["Ho", "4c", 0.426, 0.25, 0.8957], ["Cu", "4c", 0.3405, 0.25, 0.287], ["O", "4c", 0.3996, 0.25, 0.5806], ["O", "8d", 0.0672, 0.5073, 0.666], ["O", "8d", 0.2278, 0.004, 0.3562]]}}, "measured": ["Measured at an unlisted temperature: a = 12.182 Å, b = 5.663 Å and c = 7.134 Å (Salinas-Sanchez et al., Journal of Solid State Chemistry, 1992; COD 1006052). The relaxed volume is 2.2% larger. In the measured cell, the relaxed fractional coordinates put every atom within 0.06 Å of its measured place."], "notes_on_the_results": {"notes": ["Relaxed BaHo₂CuO₅: space group Pnma, 36 atoms in the primitive cell, 13.97 Å³ per atom, 8.07 g/cm³", "Neighbours: Ba has 11 O at 2.62 to 3.32 Å and 2 Cu at 3.31 and 3.35 Å. Ho1 has 7 O at 2.30 to 2.38 Å. Ho2 has 7 O at 2.27 to 2.40 Å and 1 Cu at 2.99 Å. Cu has 5 O (2 at 1.99, 2 at 2.02 and 1 at 2.32 Å) and 2 Ho at 2.85 and 2.99 Å [CuO₅ square pyramid]. O1 has 2 Ho at 2.27 and 2.30 Å, 1 Cu at 2.32 Å and 3 Ba (1 at 2.62 and 2 at 2.85 Å). O2 and O3 have 1 Cu at 1.99 to 2.02 Å, 3 Ho at 2.30 to 2.40 Å and 2 Ba at 2.98 to 3.32 Å. The shortest Ho–Ho distance is 3.31 Å, Ba–Ho 3.60 Å and Ba–Ba 3.81 Å.", "Formation energy: −2.986 eV per atom, from bcc Ba (space group Im-3m), hcp Ho (space group P6_3/mmc, with weak antiferromagnetic 5d moments in B3LYP), fcc Cu (space group Fm-3m) and O₂ molecules.", "Magnetism: antiferromagnetic, with no net moment. Spins are opposed in half of the Cu–Cu pairs at 5.09 Å and in all at 5.69 Å. The spins form alternating (011) layers, 4.5 Å apart. The moments within atomic spheres, whose radii are about 0.4 of each atom's shortest bond and so grow with it, are Cu ±0.67, O2 ±0.08, O3 ±0.08 μB. Ho's 4f moment is left out, since its 4f electrons are held in the core. r²SCAN searched the magnetic orders from 14 collinear starts, and its best with opposed spins was then relaxed in B3LYP, as were parallel spins. In B3LYP it lies 8.7 meV per Cu below them. The hybrid's coarser k-mesh shifts r²SCAN's own difference between the two by 7 meV per Cu, and may shift the hybrid's by much of that. So that difference isn't given as the energy between orders. In r²SCAN itself, the best order with opposed spins lies 10.5 meV per Cu below parallel spins.", "r²SCAN had relaxed the crystal to 13.46 Å³ per atom.", "Band gap (B3LYP): 3.65 eV, indirect. The least direct gap is 3.67 eV. That is in the zone of the magnetic cell, which is twice as large as the crystal's primitive cell and folds its bands. On this structure r²SCAN's gap is 1.58 eV, and direct."]}, "run_times": {"this_calculation": ["The learned potential PET-OMat, first guess at the structure, which DFT may not use (36 atoms): 11 s on 4 vCPUs (AMD EPYC).", "Our DFT code, r²SCAN single point, 25 runs (spin-polarised): from 10 s (36 atoms, 24 k-points) to 81 s (72 atoms, 48 k-points) on 16 vCPUs, summing to 13 min.", "Our DFT code, r²SCAN single point, 2 runs (36 atoms): 15 s (24 k-points, light settings) and 15 s (6 k-points, spin-polarised) on 4 vCPUs.", "Our DFT code, r²SCAN relaxation (36 atoms, 40 k-points, spin-polarised, 5 steps): 33 s on 16 vCPUs (AMD EPYC).", "Our DFT code, B3LYP single point, 2 runs (72 atoms, 3 k-points, spin-polarised): 5.1 to 8.6 min each on 32 vCPUs.", "Our DFT code, B3LYP single point, 2 runs (36 atoms, 6 k-points, spin-polarised): 3.0 to 3.4 min each on 16 vCPUs.", "Our DFT code, PBEsol+U single point, 2 runs (72 atoms, 4 k-points, spin-polarised): 54 s to 1.9 min each on 16 vCPUs (Intel Xeon).", "Our DFT code, PBEsol+U single point, 2 runs (36 atoms, 6 k-points, spin-polarised): 24 to 31 s each on 4 vCPUs (Intel Xeon).", "Our DFT code, PBEsol+U search for the lowest filling of the orbitals, 2 runs (spin-polarised, light settings): 20 s (36 atoms, 6 k-points) and 56 s (72 atoms, 4 k-points) on 4 vCPUs (Intel Xeon).", "Our DFT code, B3LYP relaxation (72 atoms, 3 k-points, spin-polarised, 8 steps): 39 min on 32 vCPUs (Intel Xeon).", "Our DFT code, B3LYP relaxation (36 atoms, 6 k-points, spin-polarised, 7 steps): 16 min on 16 vCPUs (Intel Xeon).", "Our DFT code, r²SCAN single point with band energies, 3 runs (72 atoms, 48 k-points, spin-polarised): from 1.7 min (bands at 27 k-points) to 10 min (bands at 57 k-points) on 16 vCPUs, summing to 17 min.", "Our DFT code, B3LYP single point with band energies (72 atoms, 4 k-points, bands at 3 k-points, spin-polarised): 18 min on 32 vCPUs (AMD EPYC).", "Together these used 53 vCPU-hours."]}}